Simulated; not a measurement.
{"formula": "YMn2Al10", "space_group": "Cmcm", "property": "magnetic ground state among collinear orders", "method": {"name": "r²SCAN", "program": "dft", "known_error": "On metals of V to Ni other than oxides and halides in our tests, it told rightly whether a magnet has a net moment or is an antiferromagnet in 82 of 96, made strong magnets' net moments 14% too large on average, and gave moments to 13 of 22 that have no magnetic order. Its competing phases and elements may have used any of our builds. Put on one zero, their energies agreed within 0.13 meV per atom in nine of ten, but about one magnetic run in fifty ended in another state."}, "notes": ["The moments are spins alone, and a site's is that within a sphere whose radius is about 0.4 of its atom's shortest bond.", "A label such as Al1 counts that element's sites, in the structure's order.", "Plain r²SCAN's moments in the antiferromagnetic metals that we tested were about right where the measured ones are large, but 1 to 2 μB too high where those are about 2 μB or less. Plain r²SCAN also gives moments, small or large, to many metals that have no magnetic order."], "caution": "Some of these results are doubtful; see the notes after them.", "values": {"magnetic_order": "antiferromagnetic", "kind_of_order_is_decided_in_this_method": true, "net_moment_μB_per_formula_unit": 0.0, "site_moments_μB": {"Mn": [2.43, -2.43], "Al1": [0.05, -0.05]}, "list_of_orders": [{"order": "the ground state's order (spins opposed in all of the Mn–Mn pairs at 4.48 Å and all at 4.51 Å)", "energy_meV_per_magnetic_atom": -46}, {"order": "spins opposed in all of the Mn–Mn pairs at 4.48 Å and half at 4.51 Å", "energy_meV_per_magnetic_atom": -23}, {"order": "parallel spins (1.9 μB on Mn)", "energy_meV_per_magnetic_atom": 0}, {"order": "spins opposed in none of the Mn–Mn pairs at 4.48 Å and half at 4.51 Å", "energy_meV_per_magnetic_atom": 9.9}]}, "structure": {"cell": {"a": 8.996, "b": 10.251, "c": 9.076}, "sites": [["Y", "4c", 0, 0.1273, 0.25], ["Mn", "8d", 0.25, 0.25, 0], ["Al", "8e", 0.2284, 0, 0], ["Al", "8f", 0, 0.1552, 0.5977], ["Al", "8f", 0, 0.3758, 0.0431], ["Al", "8g", 0.1522, 0.629, 0.25], ["Al", "8g", 0.23, 0.3644, 0.25]], "relaxed_in": "r²SCAN", "starting_structure": "a calculated one from the Alexandria database"}, "ground_state": {"method": "r²SCAN", "program": "dft", "energy_above_hull_meV_per_atom": 0}, "notes_on_the_results": {"notes": ["By their coarse meshes of k-points, the list's energies can be several meV off.", "Spins are opposed in all of the Mn–Mn pairs at 4.50 Å and in all at 4.54 Å. The spins form alternating (101) layers, 3.2 Å apart.", "This is the lowest state found from 20 collinear starts. The list's distances and energies, per Mn, are from rougher runs with fewer k-points, on the structure relaxed from parallel spins. With the two compared states relaxed and with the full k-points, this state lies 61 meV per Mn below parallel spins. The list leaves out further states, from +21 up."]}}